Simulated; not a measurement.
{"step": "Co(tmeda)Cl2* → Co(CH3N(CH2)CH2CH2N(CH3)CH3)Cl2* + H*", "covered_by": "Cl*, 10 in the cell, or 6.4 a nm²", "abbreviations": {"tmeda": "tetramethylethylenediamine, C6H16N2"}, "face": "CoSi(100)", "about": "Part of a network of reactions for the thermal atomic layer deposition of CoSi on itself. The slab was cut from the crystal at rev-vdW-DF2's lattice (a = 4.419 Å), and is 7.5 Å thick, with its lowest 50% of atoms held and Co and Si outermost. In rev-vdW-DF2 it had the lowest surface energy, by only 1 to 3%, of 29 endings of 6 low-index faces that aren't polar, each in its smallest cell, at chemical potentials midway between those of the film's equilibria with its two neighbouring solids. In rev-vdW-DF2's tests of this slab with Cl, CO and an adatom, a finer k-mesh than the energies' moved an energy of adsorption by up to 0.008 eV (0.5%), a wider cell (where the site was the same) by 0.005 eV (0.3%), and more held layers by 0.01 eV (0.7%), where the percentages are of those energies' mean size. The clean slab has no moment in rev-vdW-DF2, but r²SCAN+rVV10 has a magnetic state that is 20 meV an atom lower, which isn't used.", "method": "Plane-wave PAW DFT in our DFT code. rev-vdW-DF2 made the structures and vibrations, from starts that learned potentials proposed, and r²SCAN+rVV10, optB88-vdW and RPBE are single points on those structures. optB88-vdW is close kin to rev-vdW-DF2, so their agreement shows little. RPBE has no dispersion, so it binds large fragments too weakly, to the slab and to each other. A star marks what is adsorbed. Energies are electronic, with no zero-point energy unless they say so. PET-MAD ran with D3 dispersion. The slab is Co64Si64, with its lowest 64 atoms held, in a cell of 1.56 nm² by 27.5 Å, with a dipole correction. Its k-mesh is 2×2 shifted for structures and 2×2 shifted for energies, which are extrapolated from a Gaussian smearing of 0.2 eV. Each energy had a search for lower electronic states. rev-vdW-DF2's also tested for a magnet, and the other methods have spin only where it found one. In a bond or a structure the slab's atoms are marked (s) and the layer's (l), and z is from the slab's highest atom under the layer alone. Atoms count as bonded within 1.22 times the sum of their covalent radii plus 0.1 Å, and hollows of different stacking aren't told apart. Wavenumbers are with the slab held still, so by the reduced mass the stretch of a bond to one of its atoms is too low, by up to about half where that atom is much the lighter. The layer is held still too, so the stretch of a heavy atom's bond to one of its light atoms can be several times too low. The layer's copies are spectators, and whatever the equation names is added to them. Every structure has that same count, which stay whole on the slab but are arranged anew, and its energy is taken against the layer alone, as its own search arranged it, which needn't be the lowest way. What is added can squeeze the spectators into the rest of a small cell, which can cost more than on a wide face at this coverage. Only a metal atom that is added, bare or in a complex, may bond to spectators, and not if one of its ligands is their like. Any other bond to one counts as another species, and so as another step. Whether such a layer would form, or last at a process's temperature, isn't tested here. Each reactant and product is at its lowest found, in a cell of its own with the whole layer. But Co(tmeda)Cl2* was sought by landing the free molecule, so a lower form may lie behind a barrier. A path may pass through such a form, and the values still count from the given one.", "the_layer_alone_in_rev-vdW-DF2": {"copies_by_their_bonds": {"Cl to 1 Co and 1 Si": 6, "Cl to 1 Co": 2, "Cl to 1 Si": 2}}, "search": "The learned potential PET-MAD began 18 scans and 40 guesses with the bonds half made, tried tops in 64 further arrangements of the spectators, and refined the lowest. A further search put DFT's top on the clean face among the spectators. Another search began from a low pose of Co(tmeda)Cl2* that DFT had relaxed. DFT tried only the lowest few paths, and a lower one may exist. Moves between sites, of the spectators too, are taken to be faster than the step.", "known_errors": ["Against 15 barriers of small molecules on Ru, Rh, Ir and NiAl, derived from measurements (three are those of functionals that match molecular beams, one of them RPBE), the mean absolute error was 0.41 eV (46% of the mean size) in rev-vdW-DF2, 0.50 (55%) in r²SCAN+rVV10, 0.35 (39%) in optB88-vdW and 0.16 (18%) in RPBE. On average rev-vdW-DF2 put the 7 from the gas 0.56 eV (77%) too low, the 5 splittings on the surface 0.29 eV (31%) too low and the 3 recombinations 0.28 eV (22%) too high. In rev-vdW-DF2, 29 differences between them of over 0.2 eV (0.87 on average) were 58% off, and 86% had the right sign. So rev-vdW-DF2 missed our pass mark (0.2 eV and 25%, with differences under 50% off and 85% right in sign). RPBE met it. Trends between faces are barely tested. No measured case had a halogen, a precursor or a large ligand, or was on Mo or a silicide.", "In all 26 whole reactions that were checked against tabulated enthalpies (of metal halides, carbonyls and RuO₄), all four methods put the way from the gaseous precursor to the film too far uphill, by a mean 1.6 to 1.9 eV a molecule (47% to 57% of the mean size). Their spread doesn't show this error, and how it's shared among the steps is unknown.", "That check is of clean faces. Among spectators only two values were checked, water's binding among O on Ru and CO's barrier to burning among O on Rh (with 0.44 of a layer, against the measured 0.5), and the mean absolute error was 0.18 eV (20% of the mean size) in rev-vdW-DF2, 0.33 (37%) in r²SCAN+rVV10, 0.18 (21%) in optB88-vdW and 0.27 (30%) in RPBE. These are too few for a pass.", "A lower arrangement may exist. A fragment that is no step's reactant has seldom had such a start.", "Of 161 random states and tops on covered faces, a search twice as long from another seed found one lower by over 0.1 eV for 29 (18%), by 1.12 eV at most, and only a higher one for 25. It found one for 1 of the 2 that had none.", "In 14 random cases with no spin in the narrower cells, VASP's r²SCAN+rVV10 gave the saddles' heights over their two ends within 0.008 eV of this program's on average (1.0% of their mean size), and 0.04 eV at worst."], "outcome": "The top is a saddle that was converged on DFT's forces, with a negative curvature along its mode. DFT relaxations from its two sides gave the structures before and after it. Those could stop at 0.05 eV/Å, so either may be a shelf and no true minimum.", "top_above_the_reactants_eV": {"covered": {"rev-vdW-DF2": 1.33, "optB88-vdW": 1.48, "RPBE": 1.0}, "clean": {"rev-vdW-DF2": 1.22, "r²SCAN+rVV10": 1.28, "optB88-vdW": 1.27, "RPBE": 1.11}}, "top_above_the_free_molecule_eV": {"covered": {"rev-vdW-DF2": 0.04, "optB88-vdW": -0.03, "RPBE": 2.69, "range": "2.72 eV, 296% of their mean size (0.07 eV without RPBE)", "signs": "too near zero to tell"}, "clean": {"rev-vdW-DF2": -2.5, "optB88-vdW": -2.39, "RPBE": -0.03}}, "rise_of_the_top_from_the_clean_face_eV": {"rev-vdW-DF2": 2.54, "optB88-vdW": 2.35, "RPBE": 2.72, "range": "0.37 eV, 15% of their mean size (0.19 eV without RPBE)", "signs": "agree"}, "rates": {"about": "By transition-state theory, at kT/h over the highest in free energy of the top and the two sides, with no tunnelling, diffusion or count of equivalent paths. Where two fragments meet, a constant is per site, and is to be multiplied by both coverages. The adsorbate's atoms vibrate harmonically on a rigid slab, with imaginary modes and those under 50 cm⁻¹ raised to that, which understates the entropy of what is loosely bound. They leave out the layer's own vibrations and the entropy of its arrangements. The products apart have no energy here, so no rise to them is counted.", "°C": [200, 300, 400], "forward": {"rev-vdW-DF2_zero_point_change_to_the_top_eV": -0.21, "rev-vdW-DF2_prefactor_over_the_top_at_300_°C_per_s": "7.8e+13", "log10_rate_constant_per_s": {"rev-vdW-DF2": [1.8, 4.0, 5.5], "r²SCAN+rVV10": [-1.0, 1.7, 3.6], "optB88-vdW": [0.3, 2.7, 4.5], "RPBE": [5.3, 6.9, 8.0], "range": [6.3, 5.2, 4.4], "range_without_RPBE": [2.8, 2.3, 1.9]}}, "from_the_gas": {"about": "Of an ideal gas that is trapped at every collision, and then either leaves or takes this step, on 15 sites a nm². It assumes a free way to where the path begins, which may be a ready hole in the layer, so the real chance may be orders of magnitude lower.", "collisions_per_site_and_s_at_10_Pa": [5100.0, 4700.0, 4300.0], "log10_chance_per_collision_if_the_way_in_is_free": {"rev-vdW-DF2": [-6.0, -5.9, -5.9], "optB88-vdW": [-5.2, -5.3, -5.3], "RPBE": [-34.2, -29.2, -25.7], "range": [29.0, 23.9, 20.4], "range_without_RPBE": [0.8, 0.6, 0.6]}}}, "in_rev-vdW-DF2": {"apart": {"Co(tmeda)Cl2*": "Co to 1 Si; Cl to 1 Co (×2)"}, "along_the_path": {"before": {"eV_against_the_top_on_the_structures_mesh": -1.24, "parting_C2–H3_Å": 1.1, "bonded": "Co to 1 Si; Cl to 1 Co (×2)"}, "top": {"eV_against_the_top_on_the_structures_mesh": 0.0, "parting_C2–H3_Å": 1.66, "bonded": "Co to 1 Co and 1 Si; Cl to 1 Co (×2)"}, "after": {"eV_against_the_top_on_the_structures_mesh": -0.1, "parting_C2–H3_Å": 2.09, "bonded": "Co to 1 Co and 1 Si; H to 1 Co; Cl to 1 Co (×2)"}}, "at_the_top": {"bonds_to_the_slab_Å": {"Co1–Si(s)": [2.27], "Co1–Co(s)": [2.66], "Cl26–Co(s)": [2.22], "Cl27–Co(s)": [2.31]}, "own_bonds_Å": {"Co1–C2": 1.97, "Co1–H3": 1.5, "Co1–N6": 2.0, "C2–N6": 1.41, "N6–C7": 1.48, "N6–C11": 1.49, "C11–C14": 1.52, "C14–N17": 1.45, "N17–C18": 1.46, "N17–C22": 1.46, "Co1–Cl26": 2.25, "Co1–Cl27": 2.29}, "bader_charge_e": -0.05, "bader_charges_e": {"Co1": 0.52, "C2": 0.26, "N6": -1.01, "C7": 0.3, "C11": 0.3, "C14": 0.36, "N17": -0.95, "C18": 0.33, "C22": 0.33, "Cl26": -0.43, "Cl27": -0.49}, "work_function_eV": {"the_layer_alone": 6.02, "with_it": 4.84}, "moment_of_the_cell_μB": 1.04, "wavenumbers_cm-1": "615i 46 50 62 63 81 85 99 117 122 138 144 199 204 218 227 236 248 257 266 286 309 323 373 405 421 438 453 488 555 561 754 776 860 909 939 995 1027 1033 1050 1063 1081 1101 1111 1130 1147 1228 1239 1258 1285 1309 1342 1372 1396 1402 1413 1416 1426 1431 1434 1441 1442 1444 1448 1455 1837 2797 2820 2829 2923 2943 2984 2986 2987 2994 3019 3028 3033 3047 3079 3091", "to_the_nearest_spectators_Å": ["H4–Cl(l) 2.64", "Cl26–Cl(l) 3.28", "Cl26–Cl(l) 3.31"], "structure_Å": "Co1 0.00 0.00 1.84; C2 -1.60 -0.72 2.75; H3 -1.38 -0.05 1.25; H4 -1.98 -1.67 2.36; H5 -2.35 0.02 3.04; N6 -0.49 -0.82 3.61; C7 0.08 -2.16 3.82; H8 0.00 -2.74 2.90; H9 -0.48 -2.67 4.63; H10 1.14 -2.09 4.09; C11 -0.51 0.04 4.83; H12 -1.08 -0.52 5.59; H13 -1.07 0.95 4.58; C14 0.87 0.40 5.38; H15 0.73 0.70 6.44; H16 1.50 -0.50 5.40; N17 1.54 1.43 4.61; C18 2.99 1.37 4.78; H19 3.37 0.39 4.46; H20 3.30 1.56 5.83; H21 3.46 2.13 4.14; C22 1.03 2.76 4.92; H23 1.50 3.50 4.26; H24 -0.05 2.82 4.76; H25 1.24 3.04 5.98; Cl26 -0.42 2.21 1.93; Cl27 2.21 -0.61 1.85; Si(s) 0.09 -0.66 -0.33; Co(s) -0.82 1.55 -0.15; Co(s) 2.26 -1.52 -0.27; Cl(l) -1.95 -4.22 1.71; Cl(l) 2.60 3.43 1.62; Cl(l) -0.10 5.50 2.10"}}, "notes": ["Co(tmeda)Cl2* is bound differently on the clean face (Co to 2 Co and 2 Si; N to 1 Co; Cl to 1 Co (×2)), so the two faces' values are of unlike states.", "The two faces' tops are bound in unlike ways, so their difference includes a change of path.", "In RPBE the reactant lies above the free molecule at this structure, so barriers and rates from that state mean little there."], "doubts": ["The barrier to getting through the layer from the gas has no estimate here, and may be what limits this step.", "Some of these results are doubtful; see the notes after them."], "notes_on_the_results": {"doubts": ["Co(tmeda)Cl2*, with the layer, moves an atom of the slab by about 1.18 Å, so it doesn't simply lie on the face as that was cut.", "Co(tmeda)Cl2* has a moment, but r²SCAN+rVV10 would make the whole slab a magnet. So that method ran without spin, and its energy includes rev-vdW-DF2's change with spin, of -0.40 eV.", "Co(tmeda)Cl2* on the clean face has a moment, but r²SCAN+rVV10 would make the whole slab a magnet. So that method ran without spin, and its energy includes rev-vdW-DF2's change with spin, of -0.00 eV.", "The top has a moment, but r²SCAN+rVV10 would make the whole slab a magnet. So that method ran without spin, and its energy includes rev-vdW-DF2's change with spin, of -0.14 eV."]}, "run_times": ["a search for a fragment's layers with the learned potential PET-MAD (152 atoms): 6,152 s on 16 vCPUs (AMD EPYC).", "anneals by molecular dynamics, and relaxations with a learned potential, and not DFT (138 atoms): 116 s on one shared H100.", "relaxations with a learned potential, and not DFT (138 atoms): 2 s on one shared H100.", "rev-vdW-DF2 relaxation of a slab in our DFT code, 4 runs (138 atoms): 131 to 196 s each on 16 vCPUs (AMD EPYC).", "rev-vdW-DF2 single point on a slab in our DFT code, with a search for lower electronic states, 5 runs (138 to 165 atoms): 87 to 1,871 s each on 16 vCPUs (AMD EPYC, Intel Xeon).", "a search for a fragment's poses with the learned potential PET-MAD (155 atoms): 836 s on 16 vCPUs (AMD EPYC).", "a search for a step's saddles with the learned potential PET-MAD, 4 runs (155 to 165 atoms): 1,268 to 4,194 s each on 16 vCPUs (AMD EPYC, Intel Xeon).", "a search for a fragment's poses among spectators with the learned potential PET-MAD (165 atoms): 1,594 s on 16 vCPUs (AMD EPYC).", "rev-vdW-DF2 search for a saddle and its ends in our DFT code, with the learned potential PET-MAD choosing the steps, 4 runs (165 atoms): 1,829 to 7,526 s each on 16 vCPUs (AMD EPYC, Intel Xeon).", "r²SCAN+rVV10 single point on a slab in our DFT code, with a search for lower electronic states, 2 runs (138 to 165 atoms): 441 to 873 s each on 16 vCPUs (AMD EPYC, Intel Xeon).", "optB88-vdW single point on a slab in our DFT code, with a search for lower electronic states, 2 runs (138 to 165 atoms): 100 to 843 s each on 16 vCPUs (AMD EPYC).", "RPBE single point on a slab in our DFT code, with a search for lower electronic states, 2 runs (138 to 165 atoms): 64 to 830 s each on 16 vCPUs (AMD EPYC).", "rev-vdW-DF2 force constants of an adsorbate by finite differences in our DFT code, 5 runs (165 atoms): 1,580 to 2,551 s each on 16 vCPUs (AMD EPYC, Intel Xeon)."]}